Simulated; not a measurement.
{"material": "amorphous Al₅₆Ca₂₅Ge₁₉ oxide", "family": "silicate glasses and oxynitrides", "design": {"base": "Al", "second": "Ge", "second_percent": 19, "third": "Ca", "third_percent": 25, "fourth": null, "fourth_percent": 0, "nitrogen": 0}, "nominal_atomic_percent": {"Al": 22.67, "Ca": 10.12, "Ge": 7.69, "O": 59.51}, "method": "One cell of this glass, which learned potentials quenched from the melt and DFT then relaxed. One cell's values scatter about the glass's. Springs kept the hot anions from pairing. So fast a quench leaves more disorder than a real glass has, and the composition may really crystallise or unmix. VASP then calculated the cells in r²SCAN+rVV10 at one k-point, without spin. A cell counts as relaxed if no force is over 0.15 eV/Å. A learned potential proposes how the ions follow a strain or a field, and directions in which it slides are pinned. That can leave one cell's modulus a fifth too high. The moduli are Voigt's averages, an upper bound. Neighbours are counted within 1.32 times the cation's usual distance to its three nearest anions, and their means are over the cations. The mean bond length averages each kind of bond's median. The formation energy is from the elements' crystals and molecules, whose runs had their own cutoff and k-meshes, with no correction. The electrons' responses are plain r²SCAN's. The spectrum is of independent electrons on a finer mesh, with the empty bands raised by HSE06's shift. Tauc's line is fitted where α is 30,000 to 200,000 per cm, and no gap is given where it ends well below the cells' lowest transitions. The index is at 633 nm, from ε∞ in a finite field, with that spectrum's dispersion.", "check_against_measurements": {"summary": "Against measurements on dense films and bulk glasses of oxides and oxynitrides, this method's mean error, and its root-mean-square error in a change, were: density 1% low and 5% (45 cases); Young's modulus 18% low and 21% (29 cases); index 1% high and 3% (34 cases); dielectric constant κ 3% low and 37% (76 cases); Tauc gap 13% low and 23% (31 cases, and 1 with no value). Over amorphous materials of all sorts, they were 1% high and 2% for 50 bond lengths, and 1% high and 13% for 53 coordination numbers. No formation energy or thermal conductivity was compared.", "properties": {"density": {"bar": "met", "least_change_taken_as_resolved": "12%"}, "Young's modulus": {"bar": "missed, with an error in a change of 21% (23% among films), against a bar of 11% and 64% for predicting no change", "least_change_taken_as_resolved": "26%"}, "refractive index": {"bar": "missed, with an error in a change of 4.1% among films, against a bar of 3.5% and 19% for predicting no change", "least_change_taken_as_resolved": "7%"}, "dielectric constant κ": {"bar": "missed, with an error in a change of 37% (45% among films), against a bar of 15% and 90% for predicting no change", "least_change_taken_as_resolved": "57%"}, "Tauc gap": {"bar": "missed, with an error in a change of 23%, against a bar of 9% and 39% for predicting no change", "least_change_taken_as_resolved": "26%"}, "mean bond length": {"bar": "missed, with an error in a change of 2.7% among films, against a bar of 2% and 22% for predicting no change", "least_change_taken_as_resolved": "4%"}, "mean coordination number": {"bar": "missed, with an error in a change of 13% (15% among films), against a bar of 10% and 69% for predicting no change", "least_change_taken_as_resolved": "17%"}}}, "atoms_in_the_cell": {"Al": 22, "Ca": 10, "Ge": 7, "O": 57}, "density_g_per_cm3": 3.206, "youngs_modulus_gpa": 84.518, "mean_coordination": 4.692, "mean_bond_length_angstrom": 1.986, "formation_energy_ev_per_atom": -2.958, "static_dielectric_constant": 8.419, "refractive_index": 1.677, "tauc_gap_ev": 5.166, "bulk_modulus_gpa": 72.256, "shear_modulus_gpa": 32.381, "electronic_dielectric_constant": 2.764, "hse06_gap_between_levels_at_gamma_ev": 4.865, "failures": [], "structure_from_the_learned_potential": {"cubic_cell_side_angstrom": 10.789, "positions_angstrom": {"Al": [[10.077, 6.644, 2.93], [9.828, 7.523, 0.105], [1.482, 9.754, 10.005], [1.786, 3.0, 2.09], [7.676, 8.384, 1.982], [5.53, 10.225, 5.604], [0.983, 1.567, 7.97], [10.414, 9.6, 7.229], [2.251, 6.149, 3.378], [3.82, 8.815, 3.023], [0.717, 7.031, 8.662], [6.208, 7.647, 4.393], [3.577, 6.275, 9.356], [10.637, 4.352, 7.016], [4.722, 3.111, 9.507], [8.351, 0.839, 2.008], [4.336, 2.688, 3.423], [0.09, 3.929, 3.86], [2.306, 6.527, 6.415], [2.33, 1.456, 10.765], [0.291, 10.281, 1.575], [4.49, 5.046, 4.946]], "Ca": [[1.313, 1.302, 4.929], [0.392, 4.824, 10.645], [7.353, 4.967, 3.588], [6.62, 4.739, 7.202], [8.829, 9.854, 4.371], [6.344, 0.626, 8.143], [8.438, 10.222, 10.149], [5.279, 0.767, 1.27], [3.402, 9.173, 7.389], [5.061, 5.853, 1.371]], "Ge": [[4.651, 9.014, 10.574], [1.079, 8.829, 4.451], [9.11, 2.934, 8.75], [7.35, 8.282, 7.181], [7.457, 3.431, 0.285], [7.133, 1.85, 4.53], [3.913, 2.311, 6.505]], "O": [[10.033, 6.637, 9.42], [2.281, 2.228, 7.101], [1.888, 6.427, 9.811], [4.018, 1.767, 10.388], [4.274, 0.416, 6.33], [0.814, 8.84, 8.394], [6.502, 3.383, 9.618], [9.617, 5.101, 3.629], [10.487, 8.954, 5.61], [9.713, 0.431, 1.049], [5.078, 9.036, 4.353], [9.093, 3.632, 10.391], [4.542, 4.024, 6.327], [5.844, 9.324, 7.159], [0.101, 9.96, 3.294], [0.279, 3.611, 5.538], [3.477, 6.814, 7.675], [5.763, 1.66, 3.411], [0.837, 7.195, 3.663], [8.457, 1.358, 8.71], [0.799, 5.894, 7.213], [4.44, 9.451, 1.496], [0.151, 0.46, 6.916], [4.129, 4.701, 9.848], [10.384, 6.361, 1.265], [0.139, 8.999, 0.21], [0.523, 2.388, 3.131], [1.834, 10.75, 0.852], [7.328, 1.793, 0.934], [8.948, 7.92, 3.09], [6.985, 0.441, 5.594], [2.846, 5.692, 4.983], [5.857, 6.117, 5.121], [7.168, 3.406, 5.22], [4.748, 4.392, 3.335], [3.497, 7.107, 2.671], [7.449, 10.121, 2.275], [1.445, 0.667, 9.36], [8.242, 8.205, 0.349], [2.112, 8.169, 5.842], [4.714, 7.279, 10.369], [8.894, 4.181, 7.513], [3.347, 2.326, 4.784], [0.118, 3.087, 8.395], [7.489, 8.323, 5.397], [3.335, 2.199, 2.114], [8.587, 1.457, 3.63], [7.111, 6.778, 7.871], [3.188, 9.363, 9.642], [5.959, 10.097, 10.103], [2.512, 9.676, 3.797], [8.7, 9.335, 7.808], [6.995, 4.605, 1.423], [1.526, 4.66, 2.782], [1.44, 2.91, 0.397], [4.969, 2.307, 7.955], [6.434, 7.302, 2.674]]}}, "structure_relaxed_by_dft": {"cubic_cell_side_angstrom": 10.775, "positions_angstrom": {"Al": [[10.058, 6.626, 2.925], [9.811, 7.505, 0.101], [1.478, 9.737, 9.994], [1.789, 2.988, 2.079], [7.661, 8.375, 1.981], [5.516, 10.212, 5.597], [0.981, 1.569, 7.957], [10.394, 9.59, 7.221], [2.245, 6.142, 3.362], [3.808, 8.816, 3.015], [0.715, 7.025, 8.648], [6.188, 7.642, 4.386], [3.575, 6.264, 9.336], [10.625, 4.353, 7.004], [4.723, 3.102, 9.483], [8.352, 0.843, 2.01], [4.328, 2.68, 3.417], [0.094, 3.91, 3.859], [2.306, 6.525, 6.4], [2.334, 1.445, 10.742], [0.291, 10.264, 1.572], [4.476, 5.044, 4.939]], "Ca": [[1.32, 1.282, 4.909], [0.399, 4.813, 10.629], [7.344, 4.975, 3.601], [6.6, 4.724, 7.203], [8.814, 9.839, 4.373], [6.338, 0.615, 8.135], [8.429, 10.204, 10.138], [5.276, 0.767, 1.269], [3.396, 9.174, 7.383], [5.059, 5.846, 1.365]], "Ge": [[4.655, 8.997, 10.558], [1.069, 8.817, 4.446], [9.094, 2.938, 8.742], [7.333, 8.266, 7.176], [7.456, 3.44, 0.301], [7.127, 1.85, 4.532], [3.913, 2.309, 6.495]], "O": [[10.017, 6.627, 9.4], [2.296, 2.241, 7.13], [1.889, 6.419, 9.794], [4.022, 1.752, 10.354], [4.265, 0.42, 6.324], [0.811, 8.832, 8.384], [6.502, 3.386, 9.617], [9.606, 5.08, 3.625], [10.46, 8.925, 5.611], [9.701, 0.429, 1.037], [5.056, 9.026, 4.349], [9.094, 3.635, 10.39], [4.517, 4.033, 6.323], [5.826, 9.308, 7.154], [0.086, 9.942, 3.289], [0.286, 3.594, 5.536], [3.476, 6.813, 7.661], [5.75, 1.648, 3.416], [0.829, 7.179, 3.653], [8.454, 1.35, 8.707], [0.798, 5.897, 7.193], [4.448, 9.441, 1.495], [0.158, 0.459, 6.896], [4.121, 4.687, 9.828], [10.36, 6.341, 1.26], [0.141, 8.976, 0.215], [0.529, 2.374, 3.12], [1.832, 10.736, 0.852], [7.32, 1.803, 0.955], [8.926, 7.899, 3.093], [6.98, 0.433, 5.592], [2.836, 5.693, 4.965], [5.837, 6.117, 5.12], [7.14, 3.411, 5.219], [4.739, 4.385, 3.329], [3.485, 7.109, 2.657], [7.445, 10.114, 2.28], [1.437, 0.66, 9.345], [8.23, 8.192, 0.354], [2.113, 8.167, 5.829], [4.715, 7.258, 10.353], [8.879, 4.185, 7.497], [3.333, 2.319, 4.774], [0.118, 3.092, 8.384], [7.468, 8.318, 5.388], [3.339, 2.187, 2.099], [8.59, 1.468, 3.631], [7.105, 6.757, 7.87], [3.184, 9.343, 9.633], [5.966, 10.084, 10.093], [2.5, 9.683, 3.783], [8.682, 9.331, 7.798], [6.995, 4.621, 1.438], [1.528, 4.648, 2.77], [1.446, 2.902, 0.386], [5.005, 2.317, 7.929], [6.413, 7.3, 2.667]]}}, "run_times": ["melt and quench on the learned potential PET-MAD-S 1.6 (with VASP's single points, to correct its pressure), 6 runs (96 to 104 atoms): 5,632 to 10,780 s each on 4 vCPUs (AMD EPYC).", "r²SCAN+rVV10 relaxation in VASP, 6 runs (96 to 104 atoms): 304 to 1,564 s each on 16 vCPUs (AMD EPYC, Intel Xeon).", "r²SCAN response to a field in VASP, 4 runs (96 to 104 atoms): 611 to 1,290 s each on 16 vCPUs (Intel Xeon).", "r²SCAN+rVV10 force constants in VASP, 4 runs (96 to 104 atoms): 527 to 1,431 s each on 16 vCPUs (AMD EPYC, Intel Xeon).", "r²SCAN+rVV10 elastic constants in VASP, 6 runs (96 to 104 atoms): 1,141 to 2,196 s each on 16 vCPUs (AMD EPYC, Intel Xeon).", "HSE06 levels in VASP, 4 runs (96 to 104 atoms): 120 to 244 s each on 16 vCPUs (AMD EPYC, Intel Xeon).", "r²SCAN optical spectrum in VASP, 4 runs (96 to 104 atoms): 581 to 606 s each on 16 vCPUs (AMD EPYC, Intel Xeon)."]}